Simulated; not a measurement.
{"formula": "Ti5P3", "space_group": "P6_3/mcm", "property": "optical response and colour of a metal", "method": {"name": "r²SCAN", "program": "dft", "known_error": "In our tests on 21 metals, its reflectance near 633 nm missed the measured one by 4 percentage points in the median, but by 19 to 28 in copper, TiN and AuAl₂, and in an earlier test by 38 in VN."}, "notes": ["The spectrum is that of independent particles, without local fields or spin–orbit coupling. The free electrons' damping isn't calculated, but taken as 0.1 eV. The transitions between bands are smeared by 0.1 eV, and their lifetimes, which would smooth peaks and dips, are left out.", "A reflectance is a flat surface's at normal incidence, and the colour is that of its mirror reflection in daylight. They and ε are means over polarisations. The film is free-standing and has that mean ε, and the sunlight is AM1.5G. The sphere is far smaller than the wavelength, and a value for a range is a mean over photon energy.", "These are the figures of the magnetic order that is given, and can change much with that order. The plasma energy and colour can be far off if the moments are false.", "The lowest plasmon is taken as the first energy at which ε₁ rises through zero with an ε₂ under 2, or under 5 if that zero is sharp. The strongest peak of energy loss can lie far higher. Over 8 eV ε₁ often grazes zero, so the plasmon can be many eV wide, and another zero could have counted. Its energy hasn't been tested against measurement."], "caution": "The crystal's structure or ground state is in some doubt; see the notes after the results.", "structure": {"cell": {"a": 7.27, "c": 5.05}, "sites": [["Ti", "4d", "1/3", "2/3", 0], ["Ti", "6g", 0.2583, 0, 0.25], ["P", "6g", 0.6164, 0, 0.25]], "relaxed_in": "r²SCAN", "starting_structure": "a calculated one from the Materials Cloud three-dimensional crystals database, as copied in the data set Massive Atomic Diversity"}, "values": {"unscreened_plasma_energy_of_free_electrons_eV": 2.49, "least_unscreened_plasma_energy_over_polarisations_eV": 2.07, "polarisation_of_plasmon_and_onset": "along c", "lowest_plasmon_eV": 20.45, "interband_onset_eV": null, "reflectance_percent": {"450 nm": 47, "550 nm": 55, "633 nm": 58, "650 nm": 59}, "permittivity_at_633_nm": {"ε1": -4.1, "ε2": 21}, "interband_ε2": {"0.5 eV": 68, "0.75 eV": 49, "1 eV": 41, "1.25 eV": 36, "1.5 eV": 31, "2 eV": 20, "3 eV": 11, "5 eV": 10}, "plasmonic_quality_−ε1/ε2_at_633_nm": 0.2, "colour_CIELAB": {"L*": 79, "a*": 0, "b*": 7, "C*": 7}, "sunlight_absorbed_by_an_opaque_piece_percent": 42, "daylight_through_a_10_nm_film_percent": 25, "width_of_hyperbolic_range_eV": 0.0, "absorption_of_a_small_sphere_in_water_um2_per_um3": {"400 to 700 nm": 18, "700 to 1350 nm": 4.4}, "mean_interband_ε2_from_800_to_2500_nm": 43}, "ground_state": {"method": "r²SCAN", "program": "dft", "energy_above_hull_meV_per_atom": 33, "magnetic_order": "ferromagnetic", "kind_of_order_is_decided_in_this_method": false}, "notes_on_the_results": {"notes": ["The free electrons' plasma energy is 2.49 eV (2.1 across c and 3.2 along c). The plasmon is given for light polarised along c, where the crystal conducts best. That polarisation's ε₁ first rises through zero at 0.92 eV, but with an ε₂ of 40 that is too damped to count as a plasmon. The lowest zero that is sharp, or has little loss, is the plasmon at 20.45 eV.", "Up to 8 eV, the mean ε₂ of the transitions between bands has local peaks of 12 at 4.6 eV and 12 at 5.9 eV. For light polarised along c, the ε₂ of the transitions between bands is already over 1 at 0.3 eV, the lowest energy that is looked at, so no onset is given. A clear window, in which it stays under 1 just above the plasmon, is looked for only where the plasmon lies under 5 eV.", "At 633 nm, depending on the polarisation, it reflects 57% across c and 62% along c, a contrast of 5 points.", "The absorption of a small sphere of it in water has no strong, clear peak between 0.5 and 5 eV, but rises to 46 μm² per μm³ by 5 eV. The sphere's plasmon needs ε₁ near −3.5 and a small ε₂.", "From 4.39 eV to 5.45 eV, ε₁ is negative for one polarisation and positive for another, and that is the widest of several such stretches. But to count as hyperbolic it has to be larger in size than ε₂ in both, and no such range is 0.05 eV wide. Within that stretch it comes nearest at 4.79 eV, where ε is 4.1 + 11i across c and −4.4 + 12i along c.", "The remaining notes are on the crystal's structure and ground state.", "Another structure of this formula, one from the Materials Project in space group Pnma, lies 11 meV per atom below the crystal.", "The magnetic order is undecided, since the lowest states are too close to rank with confidence. DFT often gives a metal weak moments that the real one lacks, so this one's may not be real."]}, "run_times": {"this_property": ["r²SCAN single point with independent-particle optics (16 atoms, 480 k-points, 121 empty bands, spin-polarised): 20 min on 16 vCPUs (AMD EPYC)."]}}